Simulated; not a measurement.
{"formula": "GdMg3", "space_group": "Fm-3m", "property": "altermagnetism and spin splitting", "method": {"name": "r²SCAN", "program": "dft", "known_error": "Its classing of a given order agreed with a second analysis for all 137 antiferromagnets in our tests, so it is as sure as the calculated order and structure."}, "notes": ["In the calculated order, spins are opposed in half of the Gd–Gd pairs at 5.19 Å and in all at 7.33 Å. The real crystal's pattern can be another.", "The remaining notes are on the crystal's structure and ground state.", "A real form can lie above another if it is made at high pressure or temperature. DFT can also misrank two forms, as r²SCAN puts rutile above anatase, and hcp Co above bcc.", "r²SCAN can choose the wrong magnetic order in a metal."], "caution": "The crystal's structure or ground state is in some doubt; see the notes after the results.", "structure": {"cell": {"a": 7.333}, "sites": [["Gd", "4a", 0, 0, 0], ["Mg", "4b", 0.5, 0.5, 0.5], ["Mg", "8c", 0.25, 0.25, 0.25]], "relaxed_in": "r²SCAN", "starting_structure": "a measured one from the Crystallography Open Database"}, "values": {"is_altermagnet": false, "largest_spin_moment_within_a_sphere_μB": 7.43}, "ground_state": {"method": "r²SCAN", "program": "dft", "energy_above_hull_meV_per_atom": 17, "magnetic_order": "antiferromagnetic"}, "notes_on_the_results": {"notes": ["It isn't an altermagnet, since a translation takes one spin's atoms to the other's, which makes the two spins' bands the same at every k-point. None of the orders that were searched is one.", "The remaining notes are on the crystal's structure and ground state.", "The crystal lies 17 meV per atom above another structure of this formula, one built by analogy with a form of TmMg₃, in space group Pm-3m.", "In its magnetic order, a distortion strains the crystal by up to 0.3%, which is averaged out in the structure that is given."]}}